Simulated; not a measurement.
{"formula": "Mg2CuIn3", "space_group": "Cmcm", "property": "orbital make-up of the electronic states", "method": {"name": "r²SCAN, with Löwdin's projections of the states", "program": "our DFT code", "known_error": "In our tests on 61 crystals, our DFT code and VASP agreed within 0.05 eV on a centre and 1 point on a share nine times in ten, but another choice of orbitals often changes a share by 10 to 60% of itself, and typically moves a centre by 0.1 eV, or by 0.3 for an early metal's d and 0.7 for a metal's p."}, "notes": ["Our DFT code projects the states on free atoms' orbitals, made orthogonal by Löwdin's method, and our own script averages over energy, so counts and shares are approximate.", "A shell's centre is the mean energy of the middle 80% of its filled states, over all its element's atoms, and its marks are the means around their 10% and 90% points. Its count includes its share of the bonds, so a formally empty shell has one too.", "Energies are from the Fermi level, and states are counted down to −12 eV, or −17 for In 5s and In 5p. A shell may have gaps between its marks, so its centre is a mean and needn't be a level. Weight in a distant band can pull a mark far out, and the centre too.", "Densities of states are of both spins, and are converged to about 5%, except beside narrow peaks and in dips. Those at the Fermi level are averaged over about 0.1 eV, so beside a steep edge they take in its tail.", "The rest of the states lies in shells that aren't named, such as most elements' outer s, or in no orbital, as between the atoms. Most metals' empty p shells aren't projected on, so their neighbours' counts and shares take in part of that weight.", "These states are calculated without spin–orbit coupling, which would split In 5p."], "values": {"filled_shells": {"Cu 3d": {"electrons_per_atom": 9.8, "centre_eV": -3.21, "lower_mark_eV": -3.7, "upper_mark_eV": -2.6}, "In 5s": {"electrons_per_atom": 1.4, "centre_eV": -5.52, "lower_mark_eV": -8.5, "upper_mark_eV": -1.4}, "In 5p": {"electrons_per_atom": 2.6, "centre_eV": -3.1, "lower_mark_eV": -7.0, "upper_mark_eV": -0.6}}, "states_at_the_fermi_level_per_eV_per_atom": 0.32, "mean_states_per_eV_per_atom_in_ranges_from_the_fermi_level": {"−1.5 to 0 eV": 0.36, "−0.3 to 0 eV": 0.32, "0 to 0.3 eV": 0.36, "0 to 1.5 eV": 0.37}, "shares_at_the_fermi_level_percent": {"In 5p": 61, "In 5s": 14, "Cu 3d": 4, "the rest": 21}, "states_at_the_fermi_level_per_eV_per_atom_of_its_element": {"Cu 3d": 0.071, "In 5s": 0.088, "In 5p": 0.39}}, "structure": {"cell": {"a": 14.113, "b": 5.709, "c": 6.334}, "sites": [["Mg", "8e", 0.1441, 0, 0], ["Cu", "4c", 0, 0.22, 0.25], ["In", "4c", 0, 0.733, 0.25], ["In", "8g", 0.1722, 0.4591, 0.25]], "relaxed_in": "r²SCAN", "starting_structure": "a calculated one from the Alexandria database"}, "ground_state": {"method": "r²SCAN", "program": "our DFT code", "energy_above_hull_meV_per_atom": 71, "magnetic_order": "none"}, "notes_on_the_results": {"notes": ["Within 1.5 eV of the Fermi level the density of states, per eV and atom and averaged over about 0.1 eV, is highest (0.41) at −1.35 eV. Within 1.5 eV of the Fermi level it is lowest (0.32) at −0.25 eV."]}, "run_times": {"this_property": ["Our DFT code, r²SCAN single point with density of states (12 atoms, 294 k-points, 1,859-point k-mesh for the density of states): 27 s on 16 vCPUs (AMD EPYC)."]}}